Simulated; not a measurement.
{"formula": "Ba8Pt3S", "space_group": "R-3m", "property": "one free layer's structure and bands, and the energy to peel it off the crystal", "method": {"name": "r²SCAN+rVV10", "program": "dft", "known_error": "Layers with moments or a Hubbard U are all but untested against measurement, and in our tests of r²SCAN+rVV10 on others its exfoliation energies lay within the wide scatter of measurements for three crystals and 35% under the one measurement for a fourth, and of gapless layers only graphene has been compared, whose work function it put 0.3 eV too low."}, "notes": ["The layer's values leave out spin–orbit coupling.", "r²SCAN can give a metal moments that the real one lacks, so the layer's may be false, and so may the bands that it has with them.", "The layer was relaxed with about 14 Å of vacuum between its images, keeping its symmetry, and wasn't tested for distortions or unstable vibrations. Its cell is converged to about 0.3% by its stress, with any steps made between relaxations in fixed cells.", "The space group and the ground state are the bulk crystal's, as are the sizes of the errors in the later notes, though their warnings about the method hold for the layer too."], "caution": "Some of these results are doubtful; see the notes after them.", "structure": {"free_layer": {"layer_group_in_its_standard_setting": "p-3m1", "cell": {"a": 9.146, "b": 9.146, "gamma": 120.0}, "columns": ["element", "x", "y", "height_Å"], "atoms": [["Ba", 0.1683, 0.3365, -1.664], ["Ba", 0.1683, 0.8317, -1.664], ["Ba", 0.6634, 0.8317, -1.664], ["Ba", 0.6667, 0.3333, -1.659], ["Ba", 0.3333, 0.6667, 1.659], ["Ba", 0.3366, 0.1683, 1.664], ["Ba", 0.8317, 0.1683, 1.664], ["Ba", 0.8317, 0.6635, 1.664], ["Pt", 0.0, 0.5, 0.0], ["Pt", 0.5, 0.0, 0.0], ["Pt", 0.5, 0.5, 0.0], ["S", 0.0, 0.0, 0.0]], "relaxed_in": "r²SCAN+rVV10"}, "bulk_crystal": {"cell": {"a": 9.128, "c": 22.541}, "sites": [["Ba", "6c", 0, 0, 0.2428], ["Ba", "18h", 0.165, 0.835, 0.0921], ["Pt", "9d", 0.5, 0, 0.5], ["S", "3b", 0, 0, 0.5]], "relaxed_in": "r²SCAN+rVV10", "starting_structure": "a calculated one from the Alexandria database"}}, "values": {"exfoliation_energy_meV_per_Å2": 35.1, "exfoliation_energy_meV_per_atom": 211, "exfoliation_energy_from_a_better_stacking_meV_per_Å2": 35.6, "layer_band_gap_eV": 0.0, "layer_states_at_fermi_level_per_eV_per_atom": 0.62, "layer_work_function_eV": 2.79, "layer_magnetic_order": "ferromagnetic", "layer_net_moment_μB_per_formula_unit": 1.21, "layer_thickness_between_outermost_nuclei_Å": 3.33, "layer_strain_when_freed_percent": 0.2, "layer_spacing_in_the_crystal_Å": 7.51, "shortest_contact_between_layers_Å": 4.9}, "ground_state": {"method": "r²SCAN+rVV10", "program": "dft", "energy_above_hull_meV_per_atom": 46, "magnetic_order": "none"}, "notes_on_the_results": {"notes": ["Those differ slightly, which adds to the error of any difference between the runs, and can by itself fail a check.", "By an estimate from runs of rigid layers, the crystal would gain 0.5 meV/Å² by sliding its layers to another stacking.", "Unlike the crystal, the free layer has moments, from a start with parallel spins, which alone was tried.", "The shortest contact between the crystal's layers is Ba–Ba, which may be partly a chemical bond, unlike those in the van der Waals crystals of our tests."]}, "run_times": {"this_property": ["r²SCAN+rVV10 single point, 6 runs (12 atoms, 324 k-points): 13 to 47 s each on 16 vCPUs (AMD EPYC), summing to 2.8 min.", "r²SCAN+rVV10 single point (12 atoms, 36 k-points, cell with vacuum): 2.0 min on 4 vCPUs (Intel Xeon).", "r²SCAN+rVV10 single point, 3 runs (12 atoms, 36 k-points, spin-polarised, cell with vacuum): 56 s to 4.9 min each on 16 vCPUs (AMD EPYC), summing to 7.3 min.", "r²SCAN+rVV10 relaxation in a fixed cell, 3 runs (12 atoms, 36 k-points, spin-polarised, cell with vacuum, 4 steps): 2.1 to 5.5 min each on 16 vCPUs (AMD EPYC), summing to 10 min.", "r²SCAN+rVV10 single point with band energies (12 atoms, 36 k-points, bands at 46 k-points, spin-polarised, cell with vacuum): 1.9 min on 16 vCPUs (AMD EPYC).", "Together these used 6.1 vCPU-hours."]}}